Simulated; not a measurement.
{"formula": "KZr2(PO4)3", "space_group": "R-3c", "property": "phonon spectrum", "method": {"name": "harmonic phonons by finite displacements in r²SCAN", "program": "The DFT code for the forces and phonopy 4.13 for the interpolation, with our own scripts for the force constants and sums", "known_error": "In our tests of r²SCAN on insulators without moments, the highest optical frequency at Γ, without any longitudinal shift, was typically 1.3% from the measured one (91 crystals) and the entropy at 298 K 1.2% (62), with nine in ten within about 6 and 4%, but one soft polar mode was 30% too low."}, "notes": ["The force constants are from frozen waves at 4 distinct wavevectors, on a superlattice that is at least 17 Å across.", "The LO–TO splitting is from Born charges and ε∞ found by perturbation theory with r²SCAN.", "The optical frequencies at Γ are without the shift of the longitudinal modes.", "The sums over the modes are given whether or not the crystal survives to each temperature, and leave out anharmonicity and thermal expansion.", "An instability between the calculated wavevectors could be missed, as could a weak one to a uniform strain.", "The Debye temperature is that of a Debye spectrum with the same mean frequency, and can lie far from the usual one, which rests on the sound waves.", "The dispersion's lines are in the reciprocal axes of the conventional cell, and run from Γ up to the wave that doubles the primitive cell. A point with * is interpolated, which is least sure for the lowest branches, and can make a real mode imaginary. At ζ = 0 the longitudinal modes have their shift for that direction. Only the lowest and the highest modes are listed, and … stands for the rest.", "Wavevectors q are in the reciprocal axes of the conventional cell.", "The remaining notes are on the crystal's structure and ground state.", "The gap in r²SCAN is typically 20 to 30% too narrow, by our tests."], "structure": {"cell": {"a": 8.78, "c": 23.976}, "sites": [["K", "6b", 0, 0, 0], ["Zr", "12c", 0, 0, 0.1492], ["P", "18e", 0.2872, 0, 0.25], ["O", "36f", 0.0256, 0.1987, 0.9045], ["O", "36f", 0.0413, 0.2098, 0.1988]], "relaxed_in": "r²SCAN", "starting_structure": "a measured one from the Crystallography Open Database"}, "values": {"has_imaginary_modes": false, "highest_frequency_cm-1": 1227, "optical_frequencies_at_gamma_cm-1": [51, 58, 58, 66, 66, 69, 69, 102, 102, 121, 122, 122, 126, 126, 130, 136, 151, 153, 154, 155, 155, 157, 157, 175, 177, 177, 181, 186, 198, 198, 217, 217, 230, 230, 238, 238, 261, 261, 269, 285, 285, 285, 285, 289, 300, 300, 300, 305, 312, 312, 359, 373, 373, 398, 398, 414, 414, 414, 424, 427, 431, 431, 437, 548, 548, 553, 553, 555, 561, 564, 564, 571, 582, 582, 585, 629, 630, 630, 643, 643, 654, 1007, 1007, 1014, 1014, 1016, 1016, 1017, 1017, 1022, 1023, 1023, 1023, 1027, 1027, 1034, 1054, 1054, 1055, 1055, 1056, 1080, 1195, 1206, 1218], "highest_longitudinal_frequency_at_gamma_cm-1": 1227, "frequencies_at_zone_boundary_cm-1": {"q = (0, 1/2, 1)": [35, 53, 56, 58, 64, 65, 78, 85, 89, 90, 91, 97, 99, 103, 105, 109, 110, 116, 117, 129, 142, 146, 151, 158, 159, 172, 177, 178, 191, 193, 196, 207, 210, 219, 224, 224, 227, 239, 248, 251, 252, 255, 284, 285, 287, 296, 304, 305, 306, 315, 320, 322, 333, 334, 381, 384, 385, 392, 410, 412, 424, 425, 427, 430, 434, 437, 550, 551, 556, 556, 564, 565, 565, 568, 569, 575, 577, 582, 632, 633, 638, 644, 644, 651, 1008, 1010, 1013, 1014, 1015, 1016, 1016, 1018, 1022, 1024, 1024, 1026, 1030, 1030, 1053, 1055, 1056, 1060, 1061, 1065, 1177, 1203, 1207, 1215], "q = (1/2, 0, 1/2)": [41, 41, 54, 54, 69, 69, 76, 76, 89, 89, 99, 99, 102, 102, 118, 118, 132, 132, 147, 147, 153, 153, 159, 159, 173, 173, 178, 178, 194, 194, 200, 200, 207, 207, 212, 212, 217, 217, 229, 229, 236, 236, 283, 283, 294, 294, 306, 306, 312, 312, 326, 326, 350, 350, 383, 383, 400, 400, 412, 412, 423, 423, 428, 428, 432, 432, 549, 549, 560, 560, 563, 563, 566, 566, 575, 575, 579, 579, 633, 633, 635, 635, 649, 649, 1010, 1010, 1012, 1012, 1013, 1013, 1018, 1018, 1022, 1022, 1026, 1026, 1032, 1032, 1056, 1056, 1056, 1056, 1065, 1065, 1193, 1193, 1210, 1210], "q = (0, 0, 3/2)": [45, 45, 45, 45, 67, 67, 95, 95, 95, 95, 101, 101, 101, 101, 122, 122, 133, 133, 133, 133, 146, 146, 159, 159, 178, 178, 178, 178, 185, 185, 203, 203, 214, 214, 214, 214, 224, 224, 224, 224, 238, 238, 292, 292, 292, 292, 292, 292, 305, 305, 305, 305, 385, 385, 385, 385, 398, 398, 420, 420, 423, 423, 423, 423, 438, 438, 556, 556, 556, 556, 558, 558, 570, 570, 570, 570, 578, 578, 637, 637, 637, 637, 646, 646, 1010, 1010, 1010, 1010, 1014, 1014, 1014, 1014, 1023, 1023, 1028, 1028, 1028, 1028, 1054, 1054, 1054, 1054, 1068, 1068, 1188, 1188, 1219, 1219]}, "dispersion_cm-1": {"(ζ, 0, 0)": {"ζ = 0": [0, 0, 0, 51, 58, 58, 66, 66, 69, 74, 102, 102, 121, 122, 122, 126, 126, 130, 136, 151, 153, "…", 1080, 1185, 1195, 1206, 1218], "ζ = 3/4*": [37, 44, 47, 57, 62, 70, 79, 84, 88, 89, 95, 99, 104, 109, 114, "…", 1072, 1176, 1201, 1210, 1219], "ζ = 3/2": [35, 53, 56, 58, 64, 65, 78, 85, 89, 90, 91, 97, 99, 103, 105, "…", 1065, 1177, 1203, 1207, 1215]}, "(ζ, ζ, 0)": {"ζ = 0": [0, 0, 0, 51, 58, 58, 66, 66, 69, 74, 102, 102, 121, 122, 122, 126, 126, 130, 136, 151, 153, "…", 1080, 1185, 1195, 1206, 1218], "ζ = 1/3*": [37, 47, 51, 53, 56, 72, 73, 77, 82, 86, 88, 97, 106, 109, 111, "…", 1063, 1186, 1199, 1204, 1215], "ζ = 1/2": [35, 53, 56, 58, 64, 65, 78, 85, 89, 90, 91, 97, 99, 103, 105, "…", 1065, 1177, 1203, 1207, 1215]}, "(0, 0, ζ)": {"ζ = 0": [0, 0, 0, 51, 58, 58, 66, 66, 69, 69, 102, 102, 121, 122, 122, 126, 126, 130, 136, 153, 153, 154, 155, 155, "…", 1080, 1150, 1206, 1218, 1227], "ζ = 3/4*": [38, 38, 55, 55, 55, 63, 63, 63, 83, 83, 96, 96, 102, 127, 127, 131, 134, 134, 136, 138, 138, 153, 154, "…", 1076, 1162, 1209, 1212, 1225], "ζ = 3/2": [45, 45, 45, 45, 67, 67, 95, 95, 95, 95, 101, 101, 101, 101, 122, 122, 133, 133, 133, 133, 146, 146, 159, 159, 178, 178, 178, 178, 185, 185, 203, 203, 214, 214, 214, 214, 224, 224, 224, 224, 238, 238, 292, 292, "…", 1028, 1028, 1028, 1028, 1055, 1055, 1055, 1055, 1068, 1068, 1188, 1188, 1219, 1219]}}, "density_of_states": {"bin_width_cm-1": 100, "percent_of_modes": [11, 18, 14, 10, 8, 11, 6, 0, 0, 0, 19, 1, 2]}, "mean_frequency_cm-1": 471, "mean_frequency_by_element_cm-1": {"K": 102, "Zr": 235, "P": 656, "O": 495}, "debye_temperature_of_the_mean_frequency_K": 904, "widest_gap_cm-1": 352, "branch_groups": [{"branches": 42, "range_cm-1": [0, 269], "kinetic_energy_percent": {"O": 57, "Zr": 20, "K": 14}}, {"branches": 24, "range_cm-1": [281, 438], "kinetic_energy_percent": {"O": 82, "Zr": 13}}, {"branches": 12, "range_cm-1": [548, 585], "kinetic_energy_percent": {"O": 59, "P": 37}}, {"branches": 6, "range_cm-1": [629, 654], "kinetic_energy_percent": {"O": 67, "P": 30}}, {"branches": 14, "range_cm-1": [1006, 1034], "kinetic_energy_percent": {"O": 62, "P": 38}}, {"branches": 6, "range_cm-1": [1053, 1080], "kinetic_energy_percent": {"O": 96}}, {"branches": 4, "range_cm-1": [1150, 1227], "kinetic_energy_percent": {"O": 66, "P": 34}}], "zero_point_energy_meV_per_atom": 87.6, "vibrational_free_energy_meV_per_atom": {"50 K": 87, "100 K": 85, "200 K": 76, "298 K": 60, "600 K": -22, "1000 K": -181}, "vibrational_entropy_J_per_K_mol_atoms": {"50 K": 1.8, "100 K": 5.5, "200 K": 12.8, "298 K": 18.7, "600 K": 32.3, "1000 K": 43.9}, "isochoric_heat_capacity_J_per_K_mol_atoms": {"50 K": 3.4, "100 K": 7.7, "200 K": 13.3, "298 K": 16.7, "600 K": 21.6, "1000 K": 23.6}, "isochoric_specific_heat_at_298_K_J_per_g_K": 0.592, "mean_on_site_force_constant_N_per_m": {"K": 33, "Zr": 398, "P": 1018, "O": 348}, "rms_displacement_along_one_axis_at_298_K_Å": {"K": 0.202, "Zr": 0.067, "P": 0.074, "O": 0.121}, "rms_displacement_along_one_axis_at_0_K_Å": {"K": 0.076, "Zr": 0.033, "P": 0.04, "O": 0.064}, "rms_displacement_by_axis_at_298_K_Å": {"K": {"c": 0.091, "perpendicular to c": 0.239}, "Zr": {"c": 0.062, "perpendicular to c": 0.069}, "P": {"c": 0.075, "perpendicular to c": 0.073}, "O": {"c": 0.119, "perpendicular to c": 0.121}}}, "ground_state": {"method": "r²SCAN", "program": "dft", "energy_above_hull_meV_per_atom": 0, "magnetic_order": "none"}, "notes_on_the_results": {"notes": ["The zone's boundary is listed only where a wave doubles the cell. The softest mode there has 62% of its kinetic energy on K and 34% on O, and moves the atoms mostly perpendicular to c. K moves furthest."]}, "run_times": {"this_property": ["r²SCAN single point (36 atoms, 32 k-points): 23 s on 4 vCPUs (AMD EPYC).", "r²SCAN single point, 85 runs: from 16 s (36 atoms, 32 k-points) to 38 s (72 atoms, 16 k-points) on 16 vCPUs, summing to 35 min.", "r²SCAN DFPT permittivity and Born charges with their ground state (36 atoms, 25 k-points, further k-points of its own for the field's response): 20 s on 16 vCPUs (AMD EPYC).", "phonopy, phonon spectrum and thermal properties from given force constants (36 atoms): 9 s on 4 vCPUs (AMD EPYC).", "phonopy, phonon density of states from given force constants (36 atoms): 5 s on 4 vCPUs (AMD EPYC).", "phonopy, phonon dispersion from given force constants (36 atoms): 3 s on 4 vCPUs (AMD EPYC).", "Together these used 9.6 vCPU-hours."]}}